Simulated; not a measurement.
{"formula": "C16H13NO7Zn", "space_group": "P-1", "property": "orbital make-up of the electronic states", "method": {"name": "r²SCAN+rVV10, with Löwdin's projections of the states", "program": "our DFT code", "known_error": "In our tests on 61 crystals, our DFT code and VASP agreed within 0.05 eV on a centre and 1 point on a share nine times in ten, but another choice of orbitals often changes a share by 10 to 60% of itself, and typically moves a centre by 0.1 eV, or by 0.3 for an early metal's d and 0.7 for a metal's p."}, "notes": ["Our DFT code projects the states on free atoms' orbitals, made orthogonal by Löwdin's method, and our own script averages over energy, so counts and shares are approximate.", "A shell's centre is the mean energy of the middle 80% of its filled states, over all its element's atoms, and its marks are the means around their 10% and 90% points. Its count includes its share of the bonds, so a formally empty shell has one too.", "In our tests against measurement (in arXiv:1505.05245 and arXiv:2007.11150), r²SCAN put the d states of Zn and Cd 1.6 to 3.2 eV too high.", "Energies are from the valence-band top, and states are counted down to −12 eV, or −17 for Zn 3d. A shell may have gaps between its marks, so its centre is a mean and needn't be a level. Weight in a distant band can pull a mark far out, and the centre too.", "The shares of the highest filled and the lowest empty state are means over any states that are degenerate with them. Those within 0.3 eV can differ, since a flatter band nearby can outweigh that state.", "The rest of the states lies in shells that aren't named, such as most elements' outer s, or in no orbital, as between the atoms. Most metals' empty p shells aren't projected on, so their neighbours' counts and shares take in part of that weight.", "The remaining notes are on the crystal's structure and ground state.", "The gap in r²SCAN+rVV10 is typically 20 to 30% too narrow, by our tests."], "caution": "Some of these results are doubtful; see the notes after them.", "values": {"filled_shells": {"N 2p": {"electrons_per_atom": 3.2, "centre_eV": -5.37, "lower_mark_eV": -10.4, "upper_mark_eV": -0.4}, "H 1s": {"electrons_per_atom": 0.6, "centre_eV": -6.27, "lower_mark_eV": -9.6, "upper_mark_eV": -3.3}, "Zn 3d": {"electrons_per_atom": 9.9, "centre_eV": -5.0, "lower_mark_eV": -6.6, "upper_mark_eV": -3.2}, "C 2p": {"electrons_per_atom": 2.6, "centre_eV": -5.18, "lower_mark_eV": -9.7, "upper_mark_eV": -1.3}, "O 2p": {"electrons_per_atom": 4.8, "centre_eV": -4.1, "lower_mark_eV": -8.2, "upper_mark_eV": -1.3}}, "shares_within_0.3_eV_of_the_valence_band_top_percent": {"C 2p": 64, "N 2p": 24, "O 2p": 10, "H 1s": 2, "the rest": 1}, "shares_within_0.3_eV_of_the_conduction_band_bottom_percent": {"C 2p": 79, "O 2p": 15, "H 1s": 1, "N 2p": 1, "the rest": 5}, "shares_of_the_highest_filled_state_percent": {"C 2p": 66, "N 2p": 24, "O 2p": 8, "H 1s": 2, "the rest": 1}, "shares_of_the_lowest_empty_state_percent": {"C 2p": 78, "O 2p": 15, "N 2p": 1, "H 1s": 1, "the rest": 4}}, "structure": {"cell": {"a": 7.724, "b": 9.699, "c": 10.425, "alpha": 98.03, "beta": 94.03, "gamma": 113.55}, "sites": [["N", "2i", 0.1599, 0.3942, 0.1984], ["H", "2i", 0.0442, 0.5294, 0.3059], ["H", "2i", 0.0649, 0.1054, 0.8999], ["H", "2i", 0.1113, 0.8792, 0.2775], ["H", "2i", 0.1614, 0.1133, 0.7731], ["H", "2i", 0.1494, 0.6035, 0.1705], ["H", "2i", 0.1582, 0.4379, 0.5354], ["H", "2i", 0.2793, 0.9564, 0.0592], ["H", "2i", 0.2633, 0.4444, 0.8806], ["H", "2i", 0.3322, 0.9756, 0.3381], ["H", "2i", 0.3218, 0.2081, 0.2555], ["H", "2i", 0.4091, 0.6799, 0.2969], ["H", "2i", 0.4497, 0.1089, 0.8753], ["H", "2i", 0.4552, 0.3586, 0.9666], ["Zn", "2i", 0.1654, 0.8898, 0.5266], ["C", "2i", 0.0517, 0.2555, 0.1174], ["C", "2i", 0.0647, 0.4984, 0.2047], ["C", "2i", 0.1186, 0.5935, 0.8839], ["C", "2i", 0.1249, 0.7362, 0.934], ["C", "2i", 0.244, 0.1996, 0.5644], ["C", "2i", 0.2783, 0.8461, 0.0209], ["C", "2i", 0.2679, 0.5558, 0.9195], ["C", "2i", 0.296, 0.4721, 0.5925], ["C", "2i", 0.3421, 0.4373, 0.2656], ["C", "2i", 0.3409, 0.7429, 0.6142], ["C", "2i", 0.3634, 0.3638, 0.6169], ["C", "2i", 0.4098, 0.328, 0.2897], ["C", "2i", 0.4238, 0.6659, 0.0052], ["C", "2i", 0.4289, 0.809, 0.0561], ["C", "2i", 0.4101, 0.626, 0.6411], ["C", "2i", 0.4574, 0.5921, 0.312], ["O", "2i", 0.0843, 0.153, 0.8225], ["O", "2i", 0.1114, 0.1625, 0.4716], ["O", "2i", 0.0975, 0.1481, 0.0916], ["O", "2i", 0.1658, 0.6969, 0.5667], ["O", "2i", 0.2157, 0.8842, 0.3423], ["O", "2i", 0.2842, 0.1027, 0.6169], ["O", "2i", 0.4499, 0.8827, 0.635]], "relaxed_in": "r²SCAN+rVV10", "starting_structure": "a measured one from the Crystallography Open Database"}, "ground_state": {"method": "r²SCAN+rVV10", "program": "our DFT code", "energy_above_hull_meV_per_atom": 160, "magnetic_order": "none"}, "notes_on_the_results": {"notes": ["What a shell has below the lowest energy that is counted, as in the 2s bands of N, O and F, is left out, so its count can be short. That limit may run through a band here, so the marks and centres of N 2p may depend on it.", "The remaining notes are on the crystal's structure and ground state.", "Its volume ends 6% smaller than in the measured structure from which it began. The calculation leaves out thermal and zero-point expansion."]}, "run_times": {"this_property": ["Our DFT code, r²SCAN+rVV10 single point with density of states (76 atoms, 36 k-points, 336-point k-mesh for the density of states): 3.4 min on 16 vCPUs (AMD EPYC)."]}}